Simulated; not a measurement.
{"formula": "FrPH", "space_group": "P1", "property": "spin–orbit splittings at the band edges", "method": {"name": "r²SCAN with spin–orbit coupling", "program": "dft", "known_error": "In our tests on 11 semiconductors with no atom heavier than tellurium, r²SCAN's split-off energies were typically 5% under the measured ones (in Carrier and Wei, arXiv:cond-mat/0403409), while its gaps are usually too narrow, and its spin splittings have had only one test against measurement (Sakano et al., arXiv:1205.3005)."}, "notes": ["The bands, and so the gap, were made self-consistent with spin–orbit coupling, with no atom moved.", "Coordinates of k are in the reciprocal axes of the conventional cell.", "The remaining notes are on the crystal's structure and ground state.", "Nearly all the compounds of Fr from which the hull is built are copies of like elements' compounds, so a missing competing phase is likelier than usual.", "The gap in r²SCAN+rVV10 is typically 20 to 30% too narrow, by our tests."], "structure": {"cell": {"a": 5.513, "b": 6.369, "c": 6.73, "alpha": 87.46, "beta": 65.24, "gamma": 67.85}, "sites": [["Fr", "1a", 0, 0, 0], ["Fr", "1a", 0.0624, 0.4588, 0.4718], ["P", "1a", 0.3965, 0.3753, 0.8514], ["P", "1a", 0.687, 0.0643, 0.6173], ["H", "1a", 0.4135, 0.5522, 0.71], ["H", "1a", 0.5027, 0.0117, 0.5408]], "relaxed_in": "r²SCAN+rVV10", "starting_structure": "a guess, made by putting other elements into another crystal's structure, with its cell estimated from like compounds, by learned potentials and a fit to DFT's volumes"}, "values": {"r²SCAN_gap_without_the_coupling_eV": 1.96, "r²SCAN_gap_with_the_coupling_eV": 1.93, "valence_top_at": "near k = (0.14, 0.49, 0.25)", "conduction_bottom_at": "near k = (0, 0.19, 0.14)", "valence_spin_splitting_meV": 58, "conduction_spin_splitting_meV": 7}, "ground_state": {"method": "r²SCAN+rVV10", "program": "dft", "energy_above_hull_meV_per_atom": 4, "magnetic_order": "none"}, "notes_on_the_results": {"notes": ["Without the coupling, neither edge is a threefold level that lies clear of the other bands, so no split-off energy is given.", "Spins at the valence edge: the band's two branches lie 58 meV apart, with their spins roughly along [3 2 −3]. The edge is a valley away from the k-points at which time reversal makes them meet, so it has no linear coefficient. Of such points the band comes nearest to the edge at the zone-boundary point k = (0, 0.5, −0.5), 22 meV lower, near which its branches part by 2αk, with α of 0.15 eV Å roughly along [3 0 −1], 0.09 roughly along [1 −2 3], and next to nothing at right angles to both.", "Spins at the conduction edge: the band's two branches lie 6.9 meV apart. The edge is a valley away from the k-points at which time reversal makes them meet, so it has no linear coefficient. Of such points the band comes nearest to the edge at Γ, 206 meV higher, near which its branches part by 2αk, with α of 0.06 eV Å roughly along [1 0 0], under 0.05 roughly along [2 −3 −1], and next to nothing at right angles to both."]}, "run_times": {"this_property": ["r²SCAN single point, 2 runs (6 atoms): 6 s (48 k-points) and 35 s (210 k-points) on 4 vCPUs.", "r²SCAN single point with band energies (6 atoms, 48 k-points, bands at 179 k-points): 12 s on 16 vCPUs (Intel Xeon).", "r²SCAN single point with band energies, 2 runs (6 atoms, 48 k-points): 8 s (bands at 15 k-points) and 16 s (bands at 60 k-points) on 4 vCPUs (AMD EPYC).", "r²SCAN+SOC single point with band energies (6 atoms, 48 k-points, with a search for the band edges over many further k-points): 2.0 min on 16 vCPUs (AMD EPYC).", "Together these used 39 vCPU-minutes."]}}